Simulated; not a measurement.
{"formula": "Ba2Co(OH)6", "space_group": "P2_1/c", "property": "lattice thermal conductivity", "of": {"temperature_K": 600}, "method": {"name": "the phonons' Boltzmann equation with three-phonon, four-phonon and isotope scattering but none by spins, and wave-like tunnelling between branches, on forces from r²SCAN+U", "program": "The DFT code, phono3py 4.13 and FourPhonon 1.3, with our own scripts for the force constants", "known_error": "In our tests near 300 K, some in PBEsol, crystals that were too anharmonic for this method or had imaginary modes came out at 0.3 to 4 times the measured value."}, "notes": ["The forces are those of the antiferromagnetic state that was calculated, at 0 K. Heat that the spins carry is left out, and so is their scattering of phonons. That scattering would lower the lattice's part, above all where the spins are disordered. In our test at 300 K, MnF₂, MnO and MnTe, and NiO and Fe₂O₃ with a U, came out at 0.7 to 1.4 times their measured conductivities, but Cr₂O₃ at 3.4 times.", "Wavevectors q are in the reciprocal axes of the conventional cell.", "The remaining notes are on the crystal's structure and ground state.", "In our tests on oxides, the gap in r²SCAN with a U missed measured ones by 0.5 eV on average, and was about as often too wide as too narrow.", "r²SCAN+U can choose the wrong magnetic order, or give one to a crystal that really has none."], "caution": "Some of these results are doubtful; see the notes after them.", "values": {"conductivity_W_per_m_K": null}, "structure": {"cell": {"a": 5.984, "b": 6.295, "c": 10.349, "beta": 124.94}, "sites": [["Ba", "4e", 0.2694, 0.0602, 0.7474], ["Co", "2a", 0, 0, 0], ["O", "4e", 0.1645, 0.0137, 0.2433], ["O", "4e", 0.2184, 0.7263, 0.0352], ["O", "4e", 0.3499, 0.2111, 0.0425], ["H", "4e", 0.2739, 0.1733, 0.4675], ["H", "4e", 0.3217, 0.5753, 0.8114], ["H", "4e", 0.3106, 0.7219, 0.9832]], "relaxed_in": "r²SCAN+U (U = 2.3 eV on Co)", "starting_structure": "a measured one from the Crystallography Open Database"}, "ground_state": {"method": "r²SCAN+U", "program": "dft", "energy_above_hull_meV_per_atom": 0, "magnetic_order": "antiferromagnetic"}, "notes_on_the_results": {"notes": ["The conductivity isn't settled, since in displacements as large as thermal motion's at 600 K the cubic forces are 32.0% of the harmonic ones, and we trust force constants of the lattice at rest only up to 30%. The fitted force constants give no imaginary phonon.", "Its phonons' widths are on average 51.8% of their frequencies, counting none as over 100%, where we trust this perturbation theory only up to 8%. Without four-phonon scattering, whose calculated rates are unsure once they are so high, the mean width would be 11.6%. The solution itself came to 1.79 W/(m K), as a mean over directions. That and the figures below may be far off, and count as no values. In our tests, crystals that were too anharmonic mostly came out at 0.4 to 0.9 times their measured conductivities, but CuI at 4 times. The force constants were fitted to the forces in 70 randomly displaced supercells, with Born charges found by perturbation theory with PBEsol+U, on the crystal as relaxed in that, with a U of 3.32 eV on Co.", "By direction, the solution came to 1.96 W/(m K) along a, 1.58 along b and 1.97 along c, and its principal values are 1.58, 1.77 and 2.02. The lowest lies along b.", "The heat capacity is 3.08 MJ/(m³ K). In displacements as large as classical thermal motion's, the cubic forces are 32% of the harmonic ones. The strongest bonds set that figure, which says little of a loosely held atom. Over all the modes, most of which carry little heat, the phonons' widths are on average 51.8% of their frequencies, and would be 11.6% without four-phonon scattering. Four-phonon collisions make 64% of the scattering of those that carry the heat.", "Half of the heat is carried by phonons below 41 cm⁻¹, and nine tenths below 267, in a spectrum that reaches 3723 and whose widest gap runs from 921 to 3652. Half is carried by free paths of over 1.8 nm, in modes that hold 0.48% of the heat capacity. Half is carried by phonons that are faster than 2.1 km/s, and half by those that live longer than 0.83 ps. These medians follow whichever modes still carry the heat, so more scattering can raise them.", "By frequency, in steps of 50 cm⁻¹ from zero, the shares of the heat are 65, 17, 2, 2, 2, 5 and 4%, with 3% above 350. By branch, counted from the lowest at each wavevector, the first 6 carry 19, 34, 19, 4, 2 and 1%, and the other 84 together 21%.", "These are the 8 modes with the largest shares of the heat on this mesh of 147 wavevectors, each with its number of equivalent wavevectors, its frequency, speed and lifetime, and their joint share: branch 2 at q = (0, 1/7, 0), ×2, 19 cm⁻¹, 2.5 km/s, 5.0 ps, 5.3%; branch 2 at q = (1/7, 1/7, 0), ×4, 29 cm⁻¹, 2.4 km/s, 1.8 ps, 4.0%; branch 2 at q = (1/7, 0, 0), ×2, 25 cm⁻¹, 2.5 km/s, 2.6 ps, 3.8%; branch 3 at q = (1/7, 0, 0), ×2, 40 cm⁻¹, 3.6 km/s, 1.2 ps, 3.8%; branch 1 at q = (1/7, 0, 0), ×2, 18 cm⁻¹, 2.3 km/s, 2.9 ps, 3.6%; branch 2 at q = (0, 0, 1/3), ×2, 33 cm⁻¹, 2.5 km/s, 2.3 ps, 3.6%; branch 3 at q = (1/7, 0, −1/3), ×2, 46 cm⁻¹, 3.7 km/s, 0.90 ps, 3.5%; branch 1 at q = (0, 1/7, 0), ×2, 18 cm⁻¹, 2.2 km/s, 3.9 ps, 3.3%. The modes nearest Γ also stand for the longer waves that the mesh misses, so their shares, and those of the lowest frequencies, depend on the mesh. The four-phonon rates are sampled at random, so the lifetime and share of a mode that is scattered mostly that way can be far off.", "It would be 18% higher without four-phonon scattering, the same with one isotope of each element, and the same by relaxation times. Tunnelling between modes gives 92% of it, or 1.7 W/(m K), which is left out of the shares of the heat above. In grains of 100 nm, whose walls scatter every phonon, it is 1.79 W/(m K), or 100% as much. That includes 1.7 W/(m K) of tunnelling, which was calculated again with the walls' scattering added to the modes' widths. Of the heat in those grains, tunnelling aside, half is carried below 43 cm⁻¹ and nine tenths below 270, and the lowest three branches carry 70%. With tunnelling, the conductivity within such a grain is 1.96 W/(m K) along a, 1.57 along b and 1.96 along c. Tunnelling isn't calculated again for the mean values without four-phonon scattering and with one isotope of each element, but is held at 1.7 W/(m K).", "By the fitted force constants, the lowest optical mode at Γ is 65 cm⁻¹, with 92% of its kinetic energy on Ba; and the lowest mode of the waves that double the cell, at q = (0, 0, 1/2), is 42 cm⁻¹, moving the atoms mostly along b, with 74% of its kinetic energy on Ba and 16% on O. A mode can be low because its atoms are heavy, so these shares needn't show which atom is held most loosely.", "At 600 K its phonons are strongly damped. Heat then also shifts their frequencies, which is left out, and can change the value by a third or more. The widths and the four-phonon share may be too high, and the conductivity too low, since the crystal has stiff bonds, with phonons up to 3723 cm⁻¹, and where such bonds swing, as in a molecular ion, this method can overstate four-phonon scattering. Hydrogen's zero-point motion is large, and its effect on the force constants is left out. In our test, r²SCAN gave LiH 1.5 times its measured conductivity, and NaH 3 times a pressed pellet's.", "A separate calculation of its harmonic spectrum, by frozen waves, found no imaginary mode at its own wavevectors."]}, "run_times": {"this_property": ["Drawing of randomly displaced supercells: 5 s on 4 vCPUs (AMD EPYC).", "r²SCAN+U single point, 74 runs (spin-polarised): from 18 s (120 atoms, 2 k-points) to 77 s (150 atoms, 4 k-points) on 16 vCPUs (AMD EPYC), summing to 50 min.", "PBEsol+U single point, 3 runs (30 atoms, spin-polarised): from 10 s (36 k-points) to 34 s (126 k-points) on 16 vCPUs (AMD EPYC), summing to 55 s.", "PBEsol+U search for the lowest filling of the orbitals (30 atoms, 8 k-points, spin-polarised, light settings): 26 s on 4 vCPUs (AMD EPYC).", "PBEsol+U relaxation (30 atoms, 36 k-points, spin-polarised, 8 steps): 28 s on 16 vCPUs (AMD EPYC).", "PBEsol+U single point with band energies, 2 runs (30 atoms, 126 k-points, spin-polarised): 35 s (bands at 45 k-points) and 44 s (bands at 141 k-points) on 16 vCPUs (AMD EPYC).", "PBEsol+U DFPT permittivity and Born charges with their ground state (30 atoms, 60 k-points, further k-points of its own for the field's response, spin-polarised): 4.5 min on 16 vCPUs (AMD EPYC).", "phono3py and FourPhonon, phonon Boltzmann transport with three-phonon scattering and randomly sampled four-phonon processes, after a fit of force constants to given forces (30 atoms, 147 three-phonon q-points): 7.5 min on 16 vCPUs (AMD EPYC).", "Together these used 17 vCPU-hours."]}}